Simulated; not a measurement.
{"formula": "Sc6SiTe5", "space_group": "C2/m", "property": "electric field gradients and quadrupole couplings", "method": {"name": "r²SCAN", "program": "dft", "known_error": "In our tests on 74 crystals, none a known magnet or with a U, 83 quadrupole couplings lay typically 10% from the measured ones, but small ones can be far off, and in four salts with nearly degenerate d orbitals Fe's Mössbauer splittings were mostly 1.6 to 3 times too large."}, "notes": ["The gradients are for atoms at rest. Vzz is the tensor's principal value of largest size. A coupling is the size of eQVzz/h, for the isotope's tabulated quadrupole moment Q (Stone, IAEA, INDC(NDS)-0833, 2021). A site's number counts its element's sites in the structure's order.", "Spin–orbit coupling is left out, which can move the gradients at and beside Te. In our tests it moved some heavy elements' by next to nothing, and Bi's in Bi₂Se₃ by over half.", "The gradients are those of the magnetic state, whose order, uneven filling of the orbitals or slight distortion can give a site a gradient or an asymmetry that the structure's symmetry forbids. Where it makes a site's atoms differ, the largest is given. An NQR line leaves out the hyperfine field of that order, which would split it."], "caution": "Some of these results are doubtful; see the notes after them.", "values": {"sites": {"Sc1": {"Vzz_1e21_V_per_m2": -1.89, "asymmetry": 0.13, "Vzz_axis": "towards a neighbouring Si", "isotope": "45Sc", "quadrupole_coupling_size_MHz": 10.0, "highest_NQR_line_MHz": 2.15}, "Sc2": {"Vzz_1e21_V_per_m2": -1.94, "asymmetry": 0.08, "Vzz_axis": "towards a neighbouring Si", "isotope": "45Sc", "quadrupole_coupling_size_MHz": 10.3, "highest_NQR_line_MHz": 2.22}, "Si": {"Vzz_1e21_V_per_m2": 0.16, "asymmetry": 0.75}, "Te1": {"Vzz_1e21_V_per_m2": 6.56, "asymmetry": 0.84}, "Te2": {"Vzz_1e21_V_per_m2": -2.85, "asymmetry": 0.01}, "Te3": {"Vzz_1e21_V_per_m2": -4.3, "asymmetry": 0.27}}}, "structure": {"cell": {"a": 7.157, "b": 12.389, "c": 7.135, "beta": 109.5}, "sites": [["Sc", "4i", 0.2188, 0, 0.7675], ["Sc", "8j", 0.2237, 0.1489, 0.2268], ["Si", "2a", 0, 0, 0], ["Te", "2d", 0, 0.5, 0.5], ["Te", "4g", 0, 0.3349, 0], ["Te", "4h", 0, 0.1751, 0.5]], "relaxed_in": "r²SCAN", "starting_structure": "a guess, made by putting other elements into another crystal's structure, and relaxing or resizing it with learned potentials"}, "ground_state": {"method": "r²SCAN", "program": "dft", "energy_above_hull_meV_per_atom": 4, "magnetic_order": "ferromagnetic", "kind_of_order_is_decided_in_this_method": false}, "notes_on_the_results": {"notes": ["At Si, Te1, Te2 and Te3, a coarser mesh of k-points may change the gradient by up to a quarter, or by 0.04 × 10²¹ V/m² where it is small.", "Where the asymmetry is near 1, Vzz's sign and axis say little.", "The remaining notes are on the crystal's structure and ground state.", "The magnetic order is undecided, since the lowest states are too close to rank with confidence. DFT often gives a metal weak moments that the real one lacks, so this one's may not be real."]}, "run_times": {"this_property": ["r²SCAN single point with electric field gradients, with its SCF unconverged (12 atoms, 9×9×9 k-mesh, spin-polarised): 10 min on 16 vCPUs (AMD EPYC).", "r²SCAN single point with electric field gradients (12 atoms, 9×9×9 k-mesh, spin-polarised): 8.3 min on 32 vCPUs (AMD EPYC).", "r²SCAN single point with electric field gradients (12 atoms, 288 k-points, spin-polarised): 45 s on 16 vCPUs (AMD EPYC).", "Together these used 7.3 vCPU-hours."]}}